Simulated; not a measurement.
{"series": "Permittivity and gap: perovskite CaZrO₃, as a (hkl) film at −2% biaxial strain", "what_changes": "the film's plane", "about": "These values are gathered from the members' own records, and the series may have further members that aren't given here. A pair of members is compared in the methods that have both. The methods disagree on it if two put it in opposite orders, each by more than any stated margin, and it's otherwise too close to tell if one is within that margin. Signs are counted likewise. A percentage is null where the mean size is within the margin. Agreement between methods doesn't show that they're right.", "quantities": [{"quantity": "1000 over the static permittivity normal to the film", "methods_and_checks": ["DFT in VASP at 0 K, in small ordered cells, from structures that the learned potential PET-MAD proposed. Each functional has its own relaxations. A ferroelectric cell's permittivity is that of one frozen domain. So a dopant or strain that makes it more polar can lower it here, and yet raise it at room temperature, by bringing the Curie point nearer. No such permittivity has a check against measurements. Of the checks against measurements that bear on such cells, r²SCAN+rVV10 passed 2 and missed 1, as the members' records say."], "members": [{"member": "(001)", "r²SCAN+rVV10": 28.3, "PBEsol": 25.7, "LDA": 29.0}, {"member": "(110)", "r²SCAN+rVV10": 34.1, "PBEsol": 32.0, "LDA": 35.3}, {"member": "(111)", "r²SCAN+rVV10": 27.6, "PBEsol": 24.6, "LDA": 27.1}], "agreement": {"margin": 0.5, "all methods": {"on_each_member's_sign": {"agree": 3, "disagree": 0}, "on_each_pair's_order": {"agree": 3, "disagree": 0}}, "PBEsol against r²SCAN+rVV10": {"on_each_member's_sign": {"agree": 3, "disagree": 0}, "on_each_pair's_order": {"agree": 3, "disagree": 0}, "mean_difference": -2.57, "mean_absolute_difference_as_percent_of_the_mean_size": 8.6, "mean_absolute_difference_in_changes_between_members_as_percent_of_their_mean_size": 13.8}, "LDA against r²SCAN+rVV10": {"on_each_member's_sign": {"agree": 3, "disagree": 0}, "on_each_pair's_order": {"agree": 3, "disagree": 0}, "mean_difference": 0.467, "mean_absolute_difference_as_percent_of_the_mean_size": 2.7, "mean_absolute_difference_in_changes_between_members_as_percent_of_their_mean_size": 26.2}}}, {"quantity": "1000 over the mean static permittivity", "methods_and_checks": ["DFT in VASP at 0 K, in small ordered cells, from structures that the learned potential PET-MAD proposed. Each functional has its own relaxations. A ferroelectric cell's permittivity is that of one frozen domain. So a dopant or strain that makes it more polar can lower it here, and yet raise it at room temperature, by bringing the Curie point nearer. No such permittivity has a check against measurements. Of the checks against measurements that bear on such cells, r²SCAN+rVV10 passed 2 and missed 1, as the members' records say."], "members": [{"member": "(001)", "r²SCAN+rVV10": 30.3, "PBEsol": 27.4, "LDA": 29.6}, {"member": "(110)", "r²SCAN+rVV10": 32.5, "PBEsol": 30.0, "LDA": 32.5}, {"member": "(111)", "r²SCAN+rVV10": 31.2, "PBEsol": 28.3, "LDA": 30.9}], "agreement": {"margin": 0.4, "all methods": {"on_each_member's_sign": {"agree": 3, "disagree": 0}, "on_each_pair's_order": {"agree": 3, "disagree": 0}}, "PBEsol against r²SCAN+rVV10": {"on_each_member's_sign": {"agree": 3, "disagree": 0}, "on_each_pair's_order": {"agree": 3, "disagree": 0}, "mean_difference": -2.77, "mean_absolute_difference_as_percent_of_the_mean_size": 8.8, "mean_absolute_difference_in_changes_between_members_as_percent_of_their_mean_size": 18.2}, "LDA against r²SCAN+rVV10": {"on_each_member's_sign": {"agree": 3, "disagree": 0}, "on_each_pair's_order": {"agree": 3, "disagree": 0}, "mean_difference": -0.333, "mean_absolute_difference_as_percent_of_the_mean_size": 1.1, "mean_absolute_difference_in_changes_between_members_as_percent_of_their_mean_size": 31.8}}}, {"quantity": "the permittivity between fields of ±1 MV/cm normal to the film", "methods_and_checks": ["DFT in VASP at 0 K, in small ordered cells, from structures that the learned potential PET-MAD proposed. Each functional has its own relaxations. For such cells it has no check against measurements."], "members": [{"member": "(001)", "r²SCAN+rVV10": 35.2, "PBEsol": 39.1, "LDA": 34.3}, {"member": "(110)", "r²SCAN+rVV10": 29.2, "PBEsol": 31.2, "LDA": 28.3}, {"member": "(111)", "r²SCAN+rVV10": 36.3, "PBEsol": 40.5, "LDA": 36.8}], "agreement": {"margin": 1.1, "all methods": {"on_each_member's_sign": {"agree": 3, "disagree": 0}, "on_each_pair's_order": {"agree": 2, "disagree": 0, "too_close_to_tell": 1}}, "PBEsol against r²SCAN+rVV10": {"on_each_member's_sign": {"agree": 3, "disagree": 0}, "on_each_pair's_order": {"agree": 2, "disagree": 0, "too_close_to_tell": 1}, "mean_difference": 3.37, "mean_absolute_difference_as_percent_of_the_mean_size": 10.0, "mean_absolute_difference_in_changes_between_members_as_percent_of_their_mean_size": 31.0}, "LDA against r²SCAN+rVV10": {"on_each_member's_sign": {"agree": 3, "disagree": 0}, "on_each_pair's_order": {"agree": 2, "disagree": 0, "too_close_to_tell": 1}, "mean_difference": -0.433, "mean_absolute_difference_as_percent_of_the_mean_size": 2.3, "mean_absolute_difference_in_changes_between_members_as_percent_of_their_mean_size": 19.7}}}, {"quantity": "the gap, in eV", "methods_and_checks": ["DFT in VASP at 0 K, in small ordered cells, from structures that the learned potential PET-MAD proposed. Each functional has its own relaxations, but for the hybrids and any G₀W₀, which are on the r²SCAN+rVV10 structures. Of the checks against measurements that bear on such cells, HSE06 passed 1 and missed none, as the members' records say."], "members": [{"member": "(001)", "r²SCAN+rVV10": 4.57, "PBEsol": 4.0, "LDA": 4.02, "HSE06": 5.68, "dielectric-dependent hybrid": 6.08}, {"member": "(110)", "r²SCAN+rVV10": 4.56, "PBEsol": 3.99, "LDA": 4.0, "HSE06": 5.66, "dielectric-dependent hybrid": 6.06}, {"member": "(111)", "r²SCAN+rVV10": 4.53, "PBEsol": 3.96, "LDA": 3.97, "HSE06": 5.64, "dielectric-dependent hybrid": 6.04}], "agreement": {"margin": 0.02, "all methods": {"on_each_member's_sign": {"agree": 3, "disagree": 0}, "on_each_pair's_order": {"agree": 1, "disagree": 0, "too_close_to_tell": 2}}, "PBEsol against r²SCAN+rVV10": {"on_each_member's_sign": {"agree": 3, "disagree": 0}, "on_each_pair's_order": {"agree": 2, "disagree": 0, "too_close_to_tell": 1}, "mean_difference": -0.57, "mean_absolute_difference_as_percent_of_the_mean_size": 12.5, "mean_absolute_difference_in_changes_between_members_as_percent_of_their_mean_size": 0.0}, "LDA against r²SCAN+rVV10": {"on_each_member's_sign": {"agree": 3, "disagree": 0}, "on_each_pair's_order": {"agree": 2, "disagree": 0, "too_close_to_tell": 1}, "mean_difference": -0.557, "mean_absolute_difference_as_percent_of_the_mean_size": 12.2, "mean_absolute_difference_in_changes_between_members_as_percent_of_their_mean_size": 25.0}, "HSE06 against r²SCAN+rVV10": {"on_each_member's_sign": {"agree": 3, "disagree": 0}, "on_each_pair's_order": {"agree": 1, "disagree": 0, "too_close_to_tell": 2}, "mean_difference": 1.11, "mean_absolute_difference_as_percent_of_the_mean_size": 24.3, "mean_absolute_difference_in_changes_between_members_as_percent_of_their_mean_size": 25.0}, "dielectric-dependent hybrid against r²SCAN+rVV10": {"on_each_member's_sign": {"agree": 3, "disagree": 0}, "on_each_pair's_order": {"agree": 1, "disagree": 0, "too_close_to_tell": 2}, "mean_difference": 1.51, "mean_absolute_difference_as_percent_of_the_mean_size": 33.1, "mean_absolute_difference_in_changes_between_members_as_percent_of_their_mean_size": 25.0}}}]}